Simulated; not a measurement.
{"material": "amorphous Ta₅₉Hf₁₈Zr₁₈Si₅ oxide", "nominal_atomic_percent": {"Hf": 5.46, "O": 69.65, "Si": 1.52, "Ta": 17.91, "Zr": 5.46}, "how_its_cells_were_made": "The learned potential PET-MAD-S 1.6 cooled 6 melts of about 100 atoms (starting temperature 4200 to 4400 K) at 92 to 98 K/ps, with its pressure corrected to DFT's, to 45% of their starting temperature, and then to 300 K in a few ps. VASP, in r²SCAN+rVV10 without spin, then relaxed each glass's atoms and volume at 0 K. Springs kept the hot anions from pairing. So fast a quench leaves more disorder than a real glass has, and the composition may really crystallise or unmix.", "cell": "Number 5 of 6. One cell's values scatter about the glass's.", "atoms_in_the_cell": {"Hf": 5, "O": 69, "Si": 2, "Ta": 18, "Zr": 5}, "structure": {"method": "A learned potential's quench, last relaxed in r²SCAN+rVV10 by our DFT code.", "cubic_cell_side_angstrom": 11.007, "positions_angstrom": {"Hf": [[0.15, 7.19, 0.7], [9.97, 8.28, 5.89], [5.94, 6.2, 10.75], [0.47, 9.77, 2.8], [7.96, 10.09, 4.36]], "O": [[3.86, 10.88, 5.74], [0.5, 10.27, 9.76], [8.16, 7.96, 4.75], [7.48, 9.14, 2.63], [5.12, 10.39, 8.1], [3.74, 4.17, 7.95], [6.97, 4.5, 0.04], [7.36, 0.87, 7.07], [8.0, 9.36, 10.85], [2.39, 4.08, 10.34], [1.93, 1.34, 8.3], [6.33, 0.46, 4.27], [1.22, 7.76, 2.49], [10.57, 3.86, 6.16], [3.23, 6.67, 3.54], [8.06, 3.01, 5.16], [3.28, 1.28, 1.98], [9.53, 3.25, 0.5], [10.24, 7.98, 9.95], [2.36, 9.73, 1.61], [6.07, 6.46, 3.9], [1.18, 4.97, 4.09], [7.42, 6.74, 9.49], [4.6, 9.04, 1.88], [10.27, 3.28, 3.06], [10.03, 1.25, 7.03], [5.25, 7.55, 7.43], [10.54, 9.19, 1.07], [10.03, 9.43, 4.07], [8.32, 7.57, 7.2], [0.78, 5.77, 9.71], [0.98, 2.64, 0.8], [7.62, 2.34, 2.11], [2.71, 9.86, 7.94], [6.38, 9.57, 5.77], [1.85, 10.09, 4.22], [2.27, 2.58, 5.98], [5.79, 10.93, 0.88], [0.05, 3.2, 9.01], [0.61, 9.52, 6.64], [4.53, 1.7, 7.61], [0.54, 7.25, 5.1], [7.06, 5.37, 6.23], [8.47, 5.01, 2.16], [9.28, 5.64, 4.58], [4.28, 6.08, 9.62], [9.51, 5.48, 10.66], [4.55, 6.3, 1.5], [1.95, 5.6, 7.0], [9.02, 10.58, 8.78], [9.07, 4.99, 7.93], [5.48, 8.29, 10.49], [3.55, 10.12, 10.23], [9.38, 0.68, 0.47], [9.92, 6.93, 2.38], [3.48, 4.03, 2.06], [8.95, 10.05, 6.23], [6.99, 7.16, 1.22], [0.05, 0.67, 2.48], [3.71, 1.56, 10.54], [2.5, 7.5, 8.66], [10.67, 7.39, 7.61], [0.48, 5.21, 1.37], [3.87, 4.78, 5.04], [3.07, 7.92, 5.76], [2.2, 7.34, 0.25], [8.72, 0.89, 3.67], [5.39, 2.28, 5.46], [5.82, 3.77, 3.33]], "Si": [[8.47, 4.52, 0.61], [8.83, 0.22, 7.34]], "Ta": [[2.08, 6.25, 5.23], [2.64, 5.52, 8.9], [5.64, 0.31, 6.34], [9.76, 10.16, 10.53], [2.83, 2.8, 0.85], [6.93, 2.25, 3.86], [3.5, 0.59, 8.81], [2.44, 9.66, 5.87], [4.66, 5.26, 3.21], [3.87, 10.77, 1.0], [6.55, 9.16, 0.92], [3.05, 7.77, 1.85], [9.57, 1.74, 2.11], [0.22, 4.08, 10.6], [9.12, 6.66, 8.77], [8.77, 4.52, 6.04], [10.61, 5.1, 3.11], [3.92, 3.25, 6.32]], "Zr": [[6.6, 7.31, 6.06], [4.34, 8.53, 8.81], [0.89, 8.75, 8.54], [7.95, 6.93, 2.96], [0.51, 2.46, 7.18]]}}, "density": {"method": "The volume that VASP's r²SCAN+rVV10 gave after the learned potential's quench.", "known_error": "It was 4% from the measured density (root mean square) in 45 oxide glasses and dense films.", "g_per_cm3": 7.18}, "thermal_conductivity": {"method": "Calculated by the harmonic theory of Allen and Feldman, in r²SCAN+rVV10 without spin, by our plane-wave PAW DFT code. That relaxed the cell's atoms again at its volume, to 0.003 eV/Å, and found its force constants by perturbation theory, at 500 eV and Γ. They were interpolated to 4×4×4 wavevectors, with the long-ranged forces of the Born charges. A mode's diffusivity sums its couplings to the others by the heat flux, and we gave that sum's delta function a Gaussian's standard deviation of 1.2 meV, which is four spacings of the lower half of the modes. The modes have Bose–Einstein statistics, and the structure is frozen at every temperature. Anharmonicity, the long free paths of sound waves, any electrons' heat and a film's interfaces are left out.", "known_error": "It usually reads low, and it failed its check on films. For about 55 bulk oxide glasses at room temperature, it gave a median 0.8 of the measured value, and 0.65 to 1.1 for eight in ten. About a quarter of those were measured as diffusivities, which we multiplied by our own heat capacities. For 19 oxide and nitride films the median was 0.8 too, but that range was 0.5 to 1.6, and it predicted the changes between one laboratory's films no better than assuming none. In–Zn and In–Ga–Zn oxides read 0.45 to 0.75, and no oxide of Hf or Zr could be checked. Other temperatures are nearly unchecked, and the cold values can be much lower still, as Si₃N₄'s was at 100 K.", "at_300_k_w_per_m_k": 0.717, "along_x_y_and_z_at_300_k_w_per_m_k": [0.732, 0.684, 0.735], "by_temperature_w_per_m_k": {"100 K": 0.355, "150 K": 0.486, "200 K": 0.585, "250 K": 0.66, "300 K": 0.717, "400 K": 0.792, "500 K": 0.836, "600 K": 0.864}}, "dielectric_response": {"method": "Perturbation theory in r²SCAN+rVV10 by our DFT code, on a shifted 2×2×2 mesh, with the ions' part from the harmonic modes at Γ. One soft mode can dominate that part in a cell.", "known_error": "These weren't themselves checked against measurements. In 356 oxide cells both constants were a median 2% above those of a method in VASP, whose static constant erred by about 25% against measured oxides. That one was 1.6 to 1.8 times too high for five of nine films with much La or Zr, and only 0.4 to 0.6 of the four highest measured constants, those of Nb₂O₅, SrTa₂O₆, LaLuO₃ and a bismuth borate.", "electronic_dielectric_constant": 4.2, "static_dielectric_constant": 17.4, "mean_born_charges_e": {"Hf": 5.27, "O": -2.45, "Si": 3.87, "Ta": 6.04, "Zr": 5.28}}, "run_times": ["r²SCAN+rVV10 relaxation, perturbation theory with a field and Allen–Feldman sums in our DFT code (99 atoms): 605 s on 16 vCPUs (AMD EPYC)."]}